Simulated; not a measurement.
{"formula": "Pd2ZrAl", "space_group": "Fm-3m", "property": "surface energy and work function", "of": {"face": "(1 1 1)", "termination": "half a plane of Al, with Pd at 0.93 Å beneath it as cut"}, "method": {"name": "r²SCAN on a slab", "program": "dft", "known_error": "In our r²SCAN tests, work functions were 0.2 eV too low on average and up to 0.7 (37 faces of 16 crystals), and five elements' mean surface energies within 21% of measurement; compounds' are untested."}, "notes": ["The surface stress is rough: in our test on one face of a metal, it went from 0.8 to 1.9 N/m with the mesh and the thickness.", "The cut leaves half of one plane on each side, and a face that ends in a whole plane can have very different values.", "The cut breaks 22.4 Pd–Al (2.78 Å), 16.8 Pd–Pd (3.21 Å), 16.8 Zr–Al (3.21 Å) and 11.2 Pd–Zr (2.78 Å) bonds per nm², for the two new faces together.", "The slab is bare and stoichiometric. A learned potential (PET-OMat) chose its cut and starting positions, from which r²SCAN relaxed it, with its middle held. A reconstruction may have been missed, and no other thickness was tried.", "The remaining notes are on the crystal's structure and ground state.", "A real form can lie above another if it is made at high pressure or temperature. DFT can also misrank two forms, as r²SCAN puts rutile above anatase, and hcp Co above bcc."], "caution": "The crystal's structure or ground state is in some doubt; see the notes after the results.", "structure": {"cell": {"a": 6.423}, "sites": [["Pd", "8c", 0.25, 0.25, 0.25], ["Zr", "4a", 0, 0, 0], ["Al", "4b", 0.5, 0.5, 0.5]], "relaxed_in": "r²SCAN", "starting_structure": "a calculated one from the Materials Project", "slab": {"atoms": 32, "thickness_A": 14.8, "surface_cell": {"a": 4.54, "b": 7.87, "gamma": 90.0}}}, "values": {"surface_energy_J_per_m2": 1.68, "work_function_eV": 4.59, "tensile_surface_stress_averaged_over_directions_N_per_m": 0.6, "outer_atoms_move_out_from_slab_middle_A": {"Al": -0.34}}, "ground_state": {"method": "r²SCAN", "program": "dft", "energy_above_hull_meV_per_atom": 27, "magnetic_order": "none"}, "notes_on_the_results": {"notes": ["Another cut of this face gives 1.79 J/m², as the mean of its two sides.", "The remaining notes are on the crystal's structure and ground state.", "The crystal lies 27 meV per atom above another structure of this formula, one from OQMD in space group P6_3/mmc."]}, "run_times": {"this_property": ["The learned potential PET-OMat, first guess at the structure, which DFT may not use (4 atoms): 10 s on 4 vCPUs (Intel Xeon).", "The learned potential PET-OMat, screening and relaxations of candidate slabs, 3 runs (at most 112 atoms): from 30 s (1 face) to 1.9 min (8 faces) on 16 vCPUs (Intel Xeon), summing to 3.0 min.", "r²SCAN relaxation in a fixed cell, 5 runs (cell with vacuum): from 16 s (20 atoms, 64 k-points, 5 steps) to 81 s (40 atoms, 32 k-points, 9 steps) on 16 vCPUs (AMD EPYC), summing to 3.3 min.", "r²SCAN single point, 4 runs (cell with vacuum): from 20 s (20 atoms, 144 k-points) to 57 s (40 atoms, 72 k-points) on 16 vCPUs (AMD EPYC), summing to 2.7 min.", "r²SCAN single point, 6 runs: from 30 s (4 atoms, 2,592 k-points) to 1.8 min (8 atoms, 1,512 k-points) on 4 vCPUs (AMD EPYC), summing to 6.0 min.", "Together these used 2.8 vCPU-hours.", "These runs were for 5 cuts of its faces together."]}}